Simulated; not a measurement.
{"formula": "Ag10Si3S11", "space_group": "P-1", "property": "point defect", "of": {"defect": "interstitial H"}, "method": {"name": "DD-RSH-CAM supercell at one k-point, with the atoms held where r²SCAN left them after a search in PBEsol, and corrected for its size", "program": "VASP 6.6.1, with our DFT code for the band gap and the permittivities, and pydefect 0.10.1 for the correction", "known_error": "Hydrogen's levels were 0.13 eV from measured ones on average in eight semiconductors."}, "notes": ["Charges from +1 to −1 were calculated, in a supercell of 96 atoms whose images lie 12.8 Å apart. There, at one mean-value k-point, away from Γ, VASP relaxed twelve defect structures with PBEsol, and then, with r²SCAN, the best at each charge that the defect held. A relaxation stops, often at its first step in the second functional, once it is predicted to gain under 4 meV more in the first or 8 meV in the second, and that gain is counted. One that runs out of steps may have up to 50 meV left. The size correction (after Kumagai and Oba) uses a static permittivity of 11.3 to 14.7 by axis.", "Only its likeliest places were calculated, so a lower one may have been missed. Only the nearest neighbours are listed, so longer bonds may be left out.", "The remaining notes are on the crystal's structure and ground state.", "r²SCAN puts Cu's and Ag's filled d levels too high, so such a compound's gap is typically 0.6 to 1.1 eV too narrow, and can close."], "caution": "The crystal's structure or ground state is in some doubt; see the notes after the results.", "structure": {"cell": {"a": 6.433, "b": 12.389, "c": 13.569, "alpha": 68.7, "beta": 80.06, "gamma": 79.15}, "sites": [["Ag", "2i", 0.0087, 0.2668, 0.3129], ["Ag", "2i", 0.0588, 0.687, 0.4706], ["Ag", "2i", 0.1143, 0.9625, 0.6534], ["Ag", "2i", 0.2051, 0.5852, 0.0357], ["Ag", "2i", 0.2349, 0.4007, 0.8316], ["Ag", "2i", 0.2864, 0.8375, 0.1225], ["Ag", "2i", 0.2851, 0.3615, 0.6297], ["Ag", "2i", 0.3278, 0.0234, 0.9009], ["Ag", "2i", 0.3916, 0.9674, 0.2989], ["Ag", "2i", 0.3367, 0.7308, 0.8108], ["Si", "2i", 0.1938, 0.1793, 0.0639], ["Si", "2i", 0.3024, 0.5137, 0.3021], ["Si", "2i", 0.4845, 0.2094, 0.4604], ["S", "2i", 0.0168, 0.5258, 0.6647], ["S", "2i", 0.0312, 0.3285, 0.1049], ["S", "2i", 0.1053, 0.0175, 0.1782], ["S", "2i", 0.1111, 0.2021, 0.911], ["S", "2i", 0.1945, 0.8639, 0.5141], ["S", "2i", 0.285, 0.1564, 0.609], ["S", "2i", 0.3232, 0.6796, 0.3084], ["S", "2i", 0.3954, 0.1718, 0.3365], ["S", "2i", 0.4704, 0.4962, 0.1577], ["S", "2i", 0.4705, 0.8186, 0.9456], ["S", "2i", 0.4819, 0.3963, 0.4295]], "relaxed_in": "r²SCAN", "starting_structure": "a calculated one from the Materials Project"}, "values": {"host_band_gap_eV": 2.42, "stable_charges": [1, -1], "transition_levels": [{"charges": "+1/-1", "above_valence_band_eV": 1.62, "below_conduction_band_eV": 0.79}]}, "ground_state": {"method": "r²SCAN", "program": "our DFT code", "energy_above_hull_meV_per_atom": 0, "magnetic_order": "none"}, "notes_on_the_results": {"notes": ["VASP then ran DD-RSH-CAM on three of the defect's structures and on the perfect cell, with the atoms held. Those are the states that were stable in r²SCAN or might become so, and the hybrid hasn't tested any other charge. The valence-band top is the perfect cell's highest level, moved by r²SCAN's step from its k-point to the true top, and the gap of 2.4 eV is DD-RSH-CAM's by our DFT code. DD-RSH-CAM's share of exact exchange falls from 100% at short range to 15% at long range, which is the inverse of the crystal's electronic permittivity, and is half way between at 0.4 Å.", "As the Fermi level rises through the gap, the defect's charge goes from +1 to −1. (+1/−1) lies 1.62 eV above the valence-band top and 0.79 eV below the conduction-band bottom. It takes more than one electron at once (negative U), and there the charge 0 lies 0.77 eV higher by a hydrogen-like estimate.", "Counting from the valence-band top, the study from r²SCAN's energies, in HSE06's gap of 2.0 eV, has (+1/−1) at 1.23 eV. That puts (+1/−1) 0.78 eV below HSE06's conduction-band bottom.", "At a charge of +1, it has 1 S at 1.35 Å, and 2 Ag atoms have moved 1.0 to 1.1 Å away from it. At a charge of −1, it has 1 Si at 1.48 Å, and one Si atom has moved 1.0 Å towards it.", "The remaining notes are on the crystal's structure and ground state.", "The crystal's relaxation moved far from the starting structure."]}, "run_times": {"this_property": ["Our DFT code, r²SCAN DFPT permittivity and Born charges with their ground state (48 atoms, 24 k-points, further k-points of its own for the field's response): 11 min on 16 vCPUs (Intel Xeon).", "Our DFT code, RPA@r²SCAN dielectric matrix at one q-point with its ground state (48 atoms, 2 k-points, 4,101 empty bands, 100 eV screening cutoff): 14 min on 16 vCPUs (Intel Xeon).", "Our DFT code, DD-RSH-CAM single point (48 atoms, 6 k-points): 4.3 min on 32 vCPUs (Intel Xeon).", "Our DFT code, DD-RSH-CAM's screened stand-in single point with band energies (48 atoms, 6 k-points, bands at 1 k-point): 5.6 min on 32 vCPUs (Intel Xeon).", "Our DFT code, r²SCAN single point (48 atoms, 12 k-points): 7 s on 16 vCPUs (AMD EPYC).", "Our DFT code, HSE06 single point with band energies (48 atoms, 6 k-points, bands at 1 k-point): 4.8 min on 32 vCPUs (Intel Xeon).", "Our DFT code, r²SCAN single point with band energies (48 atoms, 30 k-points, bands at 4 k-points): 61 s on 16 vCPUs (Intel Xeon).", "Our DFT code, r²SCAN DFPT Γ-point phonons, permittivity and Born charges with their ground state (48 atoms, 24 k-points, further k-points of its own for the field's response): 38 min on 16 vCPUs (Intel Xeon).", "Our DFT code, r²SCAN DFPT Γ-point phonons with their ground state (48 atoms, 72 k-points): 70 min on 16 vCPUs (Intel Xeon).", "pydefect, finite-size charge corrections, 14 runs: 2 to 4 s each on 4 vCPUs, summing to 38 s.", "Its runs, timed or not, include those on the perfect crystal, and the semilocal search for the defect's structures."]}}